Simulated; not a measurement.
{"formula": "Eu3Al2Ge4", "space_group": "C2/m", "property": "orbital make-up of the electronic states", "method": {"name": "r²SCAN, with Löwdin's projections of the states", "program": "our DFT code", "known_error": "In our tests on 61 crystals, our DFT code and VASP agreed within 0.05 eV on a centre and 1 point on a share nine times in ten, but another choice of orbitals often changes a share by 10 to 60% of itself, and typically moves a centre by 0.1 eV, or by 0.3 for an early metal's d and 0.7 for a metal's p."}, "notes": ["Our DFT code projects the states on free atoms' orbitals, made orthogonal by Löwdin's method, and our own script averages over energy, so counts and shares are approximate.", "A shell's centre is the mean energy of the middle 80% of its filled states, over all its element's atoms, and its marks are the means around their 10% and 90% points. Its count includes its share of the bonds, so a formally empty shell has one too.", "Energies are from the Fermi level, and states are counted down to −12 eV, or −17 for Eu 5d, Al 3p, Ge 4s and Ge 4p. A shell may have gaps between its marks, so its centre is a mean and needn't be a level. Weight in a distant band can pull a mark far out, and the centre too.", "Densities of states are of both spins, and are converged to about 5%, except beside narrow peaks and in dips. Those at the Fermi level are averaged over about 0.1 eV, so beside a steep edge they take in its tail.", "The rest of the states lies in shells that aren't named, such as most elements' outer s, or in no orbital, as between the atoms. Most metals' empty p shells aren't projected on, so their neighbours' counts and shares take in part of that weight.", "The d shell of Eu is wide enough to take in part of the neighbours' states, so its weight in the filled states and at the Fermi level can be too high.", "These states are calculated without spin–orbit coupling, which would split Eu 4f.", "The remaining notes are on the crystal's structure and ground state.", "r²SCAN puts Eu's filled 4f levels too high, which narrows the gap of a compound of divalent Eu or closes it, and its volume can be 5% too small.", "r²SCAN can choose the wrong magnetic order in a metal."], "values": {"filled_shells": {"Eu 5d": {"electrons_per_atom": 1.6, "centre_eV": -3.19, "lower_mark_eV": -9.2, "upper_mark_eV": -0.6}, "Eu 4f": {"electrons_per_atom": 6.9, "centre_eV": -0.36, "lower_mark_eV": -0.5, "upper_mark_eV": -0.2}, "Al 3p": {"electrons_per_atom": 1.9, "centre_eV": -4.34, "lower_mark_eV": -9.5, "upper_mark_eV": -1.4}, "Ge 4s": {"electrons_per_atom": 1.3, "centre_eV": -8.76, "lower_mark_eV": -10.7, "upper_mark_eV": -4.3}, "Ge 4p": {"electrons_per_atom": 2.9, "centre_eV": -2.8, "lower_mark_eV": -6.0, "upper_mark_eV": -1.0}}, "states_at_the_fermi_level_per_eV_per_atom": 0.27, "mean_states_per_eV_per_atom_in_ranges_from_the_fermi_level": {"−1.5 to 0 eV": 1.86, "−0.3 to 0 eV": 2.3, "0 to 0.3 eV": 0.2, "0 to 1.5 eV": 0.41}, "shares_at_the_fermi_level_percent": {"Eu 4f": 59, "Eu 5d": 20, "Ge 4p": 14, "Al 3p": 3, "Ge 4s": 1, "the rest": 3}, "states_at_the_fermi_level_per_eV_per_atom_of_its_element": {"Eu 5d": 0.16, "Eu 4f": 0.48, "Al 3p": 0.031, "Ge 4s": 0.007, "Ge 4p": 0.087}}, "structure": {"cell": {"a": 12.123, "b": 4.167, "c": 8.741, "beta": 110.97}, "sites": [["Eu", "2a", 0, 0, 0], ["Eu", "4i", 0.3921, 0, 0.3142], ["Al", "4i", 0.2984, 0, 0.6508], ["Ge", "4i", 0.1008, 0, 0.3905], ["Ge", "4i", 0.2881, 0, 0.9447]], "relaxed_in": "r²SCAN", "starting_structure": "a calculated one from the Open Quantum Materials Database"}, "ground_state": {"method": "r²SCAN", "program": "our DFT code", "energy_above_hull_meV_per_atom": 5, "magnetic_order": "ferromagnetic"}, "notes_on_the_results": {"notes": ["Within 1.5 eV of the Fermi level the density of states, per eV and atom and averaged over about 0.1 eV, is highest (8.14) at −0.35 eV. It stays above half of that from −0.47 to −0.23 eV. Within 1.5 eV of the Fermi level it is lowest (0.19) at +0.10 eV."]}, "run_times": {"this_property": ["Our DFT code, r²SCAN single point with density of states (9 atoms, 405 k-points, 2,312-point k-mesh for the density of states, spin-polarised): 2.6 min on 16 vCPUs (AMD EPYC)."]}}